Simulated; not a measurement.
{"formula": "WNi2Ir", "space_group": "Pmmn", "property": "Bader charges", "method": {"name": "r²SCAN, with Bader's analysis of the density", "program": "our DFT code", "known_error": "In our tests on over 100 crystals, our DFT code's and VASP's mean charges of an element differed by 0.01 e in the median, and by about 0.3 e at most, in perchlorates, where our DFT code's match a calculation with all the electrons."}, "notes": ["A Bader charge is not an oxidation state: in a salt it's usually smaller, and in an alloy it also counts how the atoms share the space.", "Our own script averages the atoms' charges, and gives any maximum of the density on a bond between two like atoms of a non-metal or metalloid to those atoms.", "Electrons between the atoms, as in an electride, count as an atom's unless the density has a maximum there.", "The values leave out spin–orbit coupling."], "structure": {"origin_choice": 2, "cell": {"a": 4.269, "b": 5.22, "c": 4.545}, "sites": [["W", "2a", 0.25, 0.25, 0.1621], ["Ni", "4e", 0.25, 0.501, 0.6522], ["Ir", "2b", 0.25, 0.75, 0.1662]], "relaxed_in": "r²SCAN", "starting_structure": "a calculated one, made by putting other elements into a structure from the Materials Project or the Crystallography Open Database and relaxing it with the learned potential PET-OMat"}, "values": {"mean_charges_e": {"W": 1.06, "Ni": -0.09, "Ir": -0.87}, "mean_basin_volumes_Å3": {"W": 12.9, "Ni": 10.5, "Ir": 16.6}}, "ground_state": {"method": "r²SCAN", "program": "our DFT code", "energy_above_hull_meV_per_atom": 66, "magnetic_order": "none"}, "notes_on_the_results": {"notes": ["The remaining notes are on the crystal's structure and ground state.", "The crystal lies 66 meV per atom above another structure of this formula, one from our own calculations in space group Pmn2_1."]}, "run_times": {"this_property": ["Our DFT code, r²SCAN single point with Bader charges (8 atoms, 864 k-points): 71 s on 4 vCPUs (Intel Xeon)."]}}